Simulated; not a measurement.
{"formula": "YbNi3", "space_group": "R-3m", "property": "surface energy and work function", "of": {"face": "(1 0 -1 1)", "termination": "half a plane of Yb, with Ni at 0.34 Å beneath it as cut"}, "method": {"name": "r²SCAN on a slab", "program": "dft", "known_error": "In our r²SCAN tests on four faces of Fe and Ni, work functions were 0.25 to 1.0 eV too low, and Fe's mean surface energy matched measurement; other magnets' are untested."}, "notes": ["The slab was started in the crystal's magnetic order, and no other was tried at the face.", "Its f electrons can settle in other orbitals than the crystal's, which isn't checked directly. In our tests that moved a metal's surface energy by about 0.1 J/m², and made an oxide's far too high.", "The surface stress is rough: in our test on one face of a metal, it went from 0.8 to 1.9 N/m with the mesh and the thickness.", "The moments are sizes, for each element's outermost atoms, however deep those lie. Each is within a sphere whose radius is about 0.4 of its atom's shortest bond, so a change in that bond at the face changes the value by that alone.", "The cut leaves half of one plane on each side, and a face that ends in a whole plane can have very different values.", "The slab is bare and stoichiometric. A learned potential (PET-OMat) chose its cut and starting positions, from which r²SCAN relaxed it. A reconstruction may have been missed, and no other thickness was tried.", "The values leave out spin–orbit coupling.", "The remaining notes are on the crystal's structure and ground state.", "r²SCAN binds trivalent Yb too weakly, by about 0.6 eV for each Yb atom beyond its usual error, and divalent YbCl₂ by 0.4, in our tests against measurement. It also puts Yb's filled 4f levels too high, which narrows the gap of a compound of divalent Yb or closes it.", "r²SCAN can give a metal moments that are too large, or that the real one lacks, and can choose the wrong order."], "caution": "Some of these results are doubtful; see the notes after them.", "structure": {"cell": {"a": 4.902, "c": 23.964}, "sites": [["Yb", "3a", 0, 0, 0], ["Yb", "6c", 0, 0, 0.1402], ["Ni", "3b", 0, 0, 0.5], ["Ni", "6c", 0, 0, 0.3329], ["Ni", "18h", 0.1667, 0.8333, 0.4145]], "relaxed_in": "r²SCAN", "starting_structure": "a calculated one from the Materials Project", "slab": {"atoms": 72, "thickness_A": 12.5, "surface_cell": {"a": 8.47, "b": 9.8, "gamma": 73.2}}}, "values": {"surface_energy_J_per_m2": 1.76, "work_function_eV": 3.05, "tensile_surface_stress_averaged_over_directions_N_per_m": 2.2, "outer_atoms_move_out_from_slab_middle_A": {"Yb": -0.23}, "moment_within_spheres_of_topmost_atoms_μB": {"Yb": 0.26, "Ni": 0.53}, "their_moment_within_spheres_in_the_crystal_μB": {"Yb": 0.4, "Ni": 0.4}}, "ground_state": {"method": "r²SCAN", "program": "dft", "energy_above_hull_meV_per_atom": 0, "magnetic_order": "ferromagnetic", "kind_of_order_is_decided_in_this_method": false}, "notes_on_the_results": {"notes": ["Those differ slightly, which adds to the error of any difference between the runs, and can by itself fail a check.", "The cut breaks 42.8 Yb–Ni (2.83 to 3.13 Å), 17.6 Ni–Ni (2.40 to 2.83 Å) and 7.5 Yb–Yb (3.10 to 3.36 Å) bonds per nm², for the two new faces together.", "Another cut of this face gives 1.77 J/m², as the mean of its two sides.", "The remaining notes are on the crystal's structure and ground state.", "The magnetic order is undecided, since the lowest states are too close to rank with confidence.", "Spin–orbit coupling takes the ground state's density of states at the Fermi level from 1.64 to 2.25 per eV per atom. So large a change may come from a sharp peak, and is then unreliable."]}, "run_times": {"this_property": ["The learned potential PET-OMat, first guess at the structure, which DFT may not use (12 atoms): 7 s on 4 vCPUs (Intel Xeon).", "The learned potential PET-OMat, screening and relaxations of candidate slabs, 3 runs (at most 96 atoms): from 54 s (1 face) to 3.2 min (13 faces) on 16 vCPUs, summing to 5.2 min.", "r²SCAN relaxation in a fixed cell, with its SCF unconverged (36 atoms, 40 k-points, spin-polarised, cell with vacuum): 23 min on 16 vCPUs (AMD EPYC).", "r²SCAN relaxation in a fixed cell (36 atoms, 40 k-points, spin-polarised, cell with vacuum, 6 steps): 3.2 h on 32 vCPUs (Intel Xeon).", "r²SCAN relaxation in a fixed cell (24 atoms, 64 k-points, spin-polarised, cell with vacuum, 5 steps): 34 min on 16 vCPUs (AMD EPYC).", "r²SCAN single point, with its SCF unconverged, 2 runs (spin-polarised, cell with vacuum): 25 min (24 atoms, 144 k-points) and 47 min (36 atoms, 84 k-points) on 16 vCPUs (Intel Xeon).", "r²SCAN single point, with its SCF unconverged, 2 runs (48 atoms, 84 k-points, spin-polarised, cell with vacuum): 59 min to 2.3 h each on 32 vCPUs (Intel Xeon).", "r²SCAN single point, 2 runs (spin-polarised, cell with vacuum): 42 min (24 atoms, 144 k-points) and 3.4 h (36 atoms, 84 k-points) on 32 vCPUs (Intel Xeon).", "r²SCAN single point, 6 runs (spin-polarised): from 99 s (12 atoms, 1,296 k-points) to 23 min (36 atoms, 84 k-points, cell with vacuum) on 16 vCPUs, summing to 65 min.", "r²SCAN relaxation in a fixed cell, 3 runs (spin-polarised, cell with vacuum): from 6.0 min (48 atoms, 40 k-points, 5 steps) to 26 min (72 atoms, 20 k-points, 4 steps) on 16 vCPUs, summing to 41 min.", "r²SCAN single point, out of memory (48 atoms, 84 k-points, spin-polarised, cell with vacuum): 5 s on 32 vCPUs (Intel Xeon).", "Together these used 406 vCPU-hours.", "These runs were for 5 cuts of its faces together."]}}